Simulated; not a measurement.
{"formula": "KAg5S3", "space_group": "P-62c", "property": "point defect", "of": {"defect": "Mn on Ag's site", "site": ["Ag", "6h", 0.3085, 0.0036, 0.25]}, "method": {"name": "HSE06 supercell at one k-point, with the atoms held where r²SCAN left them after a search in PBEsol, and corrected for its size", "program": "VASP 6.6.1, with our DFT code for the band gap and the permittivities, and pydefect 0.10.1 for the correction", "known_error": "Twelve levels of V to Ni in five semiconductors, none an oxide or halide, lay 0.2 eV too near the valence band on average and up to 0.75."}, "notes": ["Where Mn has a partly filled d or f shell, its levels are less sure, since its structures and spins come from semilocal functionals, and a hybrid too can misplace such a shell.", "Only the nearest neighbours are listed, so longer bonds may be left out.", "The remaining notes are on the crystal's structure and ground state.", "r²SCAN puts Cu's and Ag's filled d levels too high, so such a compound's gap is typically 0.6 to 1.1 eV too narrow, and can close."], "caution": "Some of these results are doubtful; see the notes after them.", "values": {"host_band_gap_eV": 1.21, "stable_charges": [1, 0], "further_charges_may_be_stable": true, "transition_levels": [{"charges": "+1/0", "above_valence_band_eV": null, "below_conduction_band_eV": null}]}, "structure": {"cell": {"a": 13.358, "c": 7.929}, "sites": [["K", "2a", 0, 0, 0], ["K", "4f", "1/3", "2/3", 0.0006], ["Ag", "6g", 0.475, 0, 0], ["Ag", "6h", 0.3085, 0.0036, 0.25], ["Ag", "6h", 0.3574, 0.3579, 0.25], ["Ag", "12i", 0.1541, 0.8208, 0.0004], ["S", "6h", 0.0895, 0.8728, 0.25], ["S", "6h", 0.1167, 0.5397, 0.25], ["S", "6h", 0.449, 0.2239, 0.25]], "relaxed_in": "r²SCAN", "starting_structure": "a measured one from the Crystallography Open Database"}, "ground_state": {"method": "r²SCAN", "program": "our DFT code", "energy_above_hull_meV_per_atom": 0, "magnetic_order": "none"}, "notes_on_the_results": {"notes": ["Charges from +4 to 0 were calculated, in a supercell of 108 atoms whose images lie 13.4 Å apart. There, at one mean-value k-point, away from Γ, VASP relaxed 31 defect structures with PBEsol, and then, with r²SCAN, the best at each charge that the defect held. A relaxation stops, often at its first step in the second functional, once it is predicted to gain under 4 meV more in the first or 8 meV in the second, and that gain is counted. One that runs out of steps may have up to 50 meV left. The size correction (after Kumagai and Oba) uses a static permittivity of 8.8 to 10.4 by axis. Of three sites it is on the one that is lowest at a charge of +4, by 0.02 and 0.48 eV in PBEsol. Its other charges were started only there, and on another site its levels may differ. Of the four sites that Ag has, only three were calculated.", "VASP then ran HSE06 on three of the defect's structures and on the perfect cell, with the atoms held. Those are the states that were stable in r²SCAN or might become so, with any other spin that lay lowest in PBEsol but that neither of the two could hold, and the hybrid hasn't tested any other charge. The valence-band top is the perfect cell's highest level, moved by r²SCAN's step from its k-point to the true top, and the gap of 1.2 eV is HSE06's by our DFT code.", "As the Fermi level rises through the gap, the defect's charge goes from +1 to 0. (+1/0) isn't settled: at a charge of 0, a further electron may well be held like the one before it, but this method can't show by how much. It isn't known whether the defect can turn negative.", "Counting from the valence-band top, the study from r²SCAN's energies, in the same gap, has (+1/0) not settled.", "At a charge of +1, with five unpaired electrons and 96% of the atoms' spin on one Mn, it has 3 S at 2.37 to 2.42 Å and 6 Ag at 2.97 to 3.12 Å, where Ag had 3 S at 2.55 to 2.72 Å and 6 Ag at 2.96 to 3.02 Å.", "In HSE06 some of the charge is in a band at a charge of +2, so that state is left out.", "These further numbers aren't settled. By HSE06's own states, at +2, +1 and 0, (+1/0) lies 0.41 eV inside the conduction band."]}, "run_times": {"this_property": ["Our DFT code, r²SCAN single point (54 atoms, 12 k-points): 67 s on 4 vCPUs (Intel Xeon).", "Our DFT code, HSE06 single point, 2 runs (54 atoms, 12 k-points): 7.3 to 8.2 min each on 32 vCPUs (Intel Xeon).", "Our DFT code, r²SCAN single point with band energies (54 atoms, 36 k-points, bands at 4 k-points): 53 s on 16 vCPUs (Intel Xeon).", "Our DFT code, r²SCAN DFPT Γ-point phonons, permittivity and Born charges with their ground state (54 atoms, 36 k-points, 96-point k-mesh for the density and further k-points of its own for the field's response): 31 min on 16 vCPUs (Intel Xeon).", "pydefect, finite-size charge corrections, 32 runs: 2 to 4 s each on 4 vCPUs, summing to 72 s.", "Its runs, timed or not, include those on the perfect crystal, and the semilocal search for the defect's structures."]}}